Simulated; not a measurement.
{"step": "Al(CH3CH(CH2)CH3)* → Al* + CH3CH(CH2)CH3*", "abbreviations": {"CH3CH(CH2)CH3": "isobutyl, C4H9"}, "face": "Ni₂Al₃(10-11)", "about": "Part of a network of reactions for the thermal atomic layer deposition of Ni2Al3 on itself. The slab was cut from the crystal at rev-vdW-DF2's lattice (a = 4.023, c = 4.895 Å), and is 8.5 Å thick, with its lowest 56% of atoms held and Al outermost. In rev-vdW-DF2 it had the lowest surface energy of 27 endings of 9 low-index faces that aren't polar, each in its smallest cell, at chemical potentials midway between those of the film's equilibria with its two neighbouring solids. In rev-vdW-DF2's tests of this slab with Cl, CO and an adatom, a finer k-mesh than the energies' moved an energy of adsorption by up to 0.01 eV (0.9%), a wider cell (where the site was the same) by 0.01 eV (0.9%), and more held layers by 0.04 eV (2.9%), where the percentages are of those energies' mean size.", "method": "Plane-wave PAW DFT in our DFT code. rev-vdW-DF2 made the structures and vibrations, from starts that learned potentials proposed, and r²SCAN+rVV10, optB88-vdW and RPBE are single points on those structures. optB88-vdW is close kin to rev-vdW-DF2, so their agreement shows little, and RPBE has no dispersion, so it binds large fragments too weakly. A star marks what is adsorbed. Each fragment is alone in its cell on a clean face, where a film that grows is crowded and rough. Energies are electronic, with no zero-point energy unless they say so. The slab is Al60Ni30, with its lowest 50 atoms held, in a cell of 1.21 nm² by 27.5 Å, with a dipole correction. Its k-mesh is 2×2 shifted for structures and 3×3 for energies, which are extrapolated from a Gaussian smearing of 0.2 eV. Each energy had a search for lower electronic states. rev-vdW-DF2's also tested for a magnet, and the other methods have spin only where it found one. Wavenumbers are with the slab held still, so by the reduced mass the stretch of a bond to one of its atoms is too low, by up to about half where that atom is much the lighter. Reactants and products are each at their lowest found, and apart, from runs that aren't among those timed here. Atoms count as bonded within 1.22 times the sum of their covalent radii plus 0.1 Å, and hollows of different stacking aren't told apart.", "search": "The learned potential PET-MAD began 18 scans and 40 guesses with the bonds half made, and refined the lowest, which it also tried at 24 other places. Another learned potential climbed from 32 copies of the lowest tops. DFT tried 4 of the lowest paths, and a lower one may exist. Moves between sites and conformers are taken to be faster than the step. One calculator jumped between all these structures, which is the likely cause of any warning on its trajectory's energy.", "known_errors": ["Against 15 barriers of small molecules on Ru, Rh, Ir and NiAl, derived from measurements (three are those of functionals that match molecular beams, one of them RPBE), the mean absolute error was 0.41 eV (46% of the mean size) in rev-vdW-DF2, 0.50 (55%) in r²SCAN+rVV10, 0.35 (39%) in optB88-vdW and 0.16 (18%) in RPBE. On average rev-vdW-DF2 put the 7 from the gas 0.56 eV (77%) too low, the 5 splittings on the surface 0.29 eV (31%) too low and the 3 recombinations 0.28 eV (22%) too high. In rev-vdW-DF2, 29 differences between them of over 0.2 eV (0.87 on average) were 58% off, and 86% had the right sign. So rev-vdW-DF2 missed our pass mark (0.2 eV and 25%, with differences under 50% off and 85% right in sign). RPBE met it. Trends between faces are barely tested. No measured case had a halogen, a precursor or a large ligand, or was on Mo or a silicide.", "In all 26 whole reactions that were checked against tabulated enthalpies (of metal halides, carbonyls and RuO₄), all four methods put the way from the gaseous precursor to the film too far uphill, by a mean 1.6 to 1.9 eV a molecule (47% to 57% of the mean size). Their spread doesn't show this error, and how it's shared among the steps is unknown.", "A random 162 steps were searched again on PET-MAD alone, about three times as hard and from another seed. In rev-vdW-DF2 its top was over 0.1 eV lower (about 14% of a typical barrier) in 24, and that much higher in 11. Only 10 of the lower ones were converged saddles that lead to the products, and those were at most 0.5 eV lower.", "As a test of the program alone, VASP made r²SCAN+rVV10 single points on the same structures for 1099 steps of smaller fragments without spin. Its barriers differed from our DFT code's by a mean 0.004 eV (0.6% of their mean size), and by at most 0.03."], "outcome": "The top is a saddle that was converged on DFT's forces, with a negative curvature along its mode. DFT relaxations from its two sides gave the structures before and after it. Those could stop at 0.05 eV/Å, so either may be a shelf and no true minimum.", "top_above_the_reactants_eV": {"rev-vdW-DF2": 0.86, "r²SCAN+rVV10": 0.96, "optB88-vdW": 0.92, "RPBE": 1.02, "range": "0.16 eV, 17% of their mean size (0.10 eV without RPBE)"}, "reaction_energy_eV": {"rev-vdW-DF2": -0.24, "r²SCAN+rVV10": -0.2, "optB88-vdW": -0.24, "RPBE": -0.1, "range": "0.14 eV, 72% of their mean size (0.04 eV without RPBE)", "signs": "agree"}, "rates": {"about": "By transition-state theory, at kT/h over the highest in free energy of the top and the two sides, with no tunnelling, diffusion or count of equivalent paths. Where two fragments meet, a constant is per site, and is to be multiplied by both coverages. The adsorbate's atoms vibrate harmonically on a rigid slab, with imaginary modes and those under 50 cm⁻¹ raised to that, which understates the entropy of what is loosely bound.", "°C": [200, 300, 400], "forward": {"rev-vdW-DF2_zero_point_change_to_the_top_eV": -0.04, "rev-vdW-DF2_prefactor_over_the_top_at_300_°C_per_s": "4.9e+12", "log10_rate_constant_per_s": {"rev-vdW-DF2": [3.9, 5.4, 6.6], "r²SCAN+rVV10": [2.8, 4.5, 5.8], "optB88-vdW": [3.2, 4.9, 6.1], "RPBE": [2.2, 4.1, 5.4], "range": [1.7, 1.3, 1.2], "range_without_RPBE": [1.1, 0.9, 0.8]}}, "backward": {"rev-vdW-DF2_zero_point_change_to_the_top_eV": -0.01, "rev-vdW-DF2_prefactor_over_the_top_at_300_°C_per_s": "5.9e+12", "log10_rate_constant_per_s": {"rev-vdW-DF2": [1.0, 3.1, 4.6], "r²SCAN+rVV10": [0.4, 2.6, 4.1], "optB88-vdW": [0.4, 2.6, 4.1], "RPBE": [0.9, 3.0, 4.4], "range": [0.6, 0.5, 0.5], "range_without_RPBE": [0.6, 0.5, 0.5]}}}, "in_rev-vdW-DF2": {"apart": {"Al(CH3CH(CH2)CH3)*": "Al to 4 Al", "Al*": "Al to 4 Al", "CH3CH(CH2)CH3*": "C to 1 Al"}, "along_the_path": {"before": {"eV_against_the_top_on_the_structures_mesh": -0.75, "parting_Al1–C2_Å": 1.99, "bonded": "Al to 4 Al"}, "top": {"eV_against_the_top_on_the_structures_mesh": 0.0, "parting_Al1–C2_Å": 2.48, "bonded": "Al to 4 Al; C to 1 Al"}, "after": {"eV_against_the_top_on_the_structures_mesh": -0.13, "parting_Al1–C2_Å": 3.35, "bonded": "Al to 4 Al; C to 1 Al"}}, "at_the_top": {"bonds_to_the_slab_Å": {"Al1–Al(s)": [2.62, 2.66, 2.7, 2.71], "C2–Al(s)": [2.17]}, "own_bonds_Å": {"Al1–C2": 2.48, "C2–C5": 1.55, "C5–C7": 1.52, "C5–C11": 1.53}, "bader_charge_e": -0.61, "bader_charges_e": {"Al1": 0.2, "C2": -0.76, "C5": 0.07, "C7": 0.01, "C11": 0.03}, "work_function_eV": {"clean": 3.87, "with_it": 3.71}, "largest_move_of_a_slab_atom_Å": 0.33, "wavenumbers_cm-1": "76i 42 53 61 120 172 189 197 216 239 268 356 389 493 585 794 893 922 942 975 1038 1136 1147 1183 1275 1306 1340 1358 1370 1422 1431 1443 1448 2757 2833 2909 2926 2939 2968 2992 2997 3005", "structure_Å": "Al1 0.00 0.00 1.82; C2 2.17 -1.08 2.38; H3 2.62 -0.10 2.64; H4 3.03 -1.74 2.16; C5 1.49 -1.69 3.62; H6 0.54 -1.14 3.86; C7 1.10 -3.15 3.41; H8 0.65 -3.59 4.31; H9 2.00 -3.75 3.16; H10 0.38 -3.26 2.58; C11 2.40 -1.53 4.84; H12 1.93 -1.95 5.75; H13 2.64 -0.48 5.03; H14 3.35 -2.07 4.68; Al(s) 1.12 1.71 0.06; Al(s) -1.02 -1.76 0.18; Al(s) -1.58 1.26 0.01; Al(s) 1.87 -1.02 0.23"}}, "run_times": ["a search for a fragment's poses with the learned potential PET-MAD (104 atoms): 1,068 s on 16 vCPUs (Intel Xeon).", "a search for a step's saddles with the learned potential PET-MAD (104 atoms): 2,505 s on 16 vCPUs (Intel Xeon).", "rev-vdW-DF2 search for a saddle and its ends in our DFT code, with the learned potential PET-MAD choosing the steps, 2 runs (104 atoms): 853 to 2,717 s each on 16 vCPUs (Intel Xeon).", "rev-vdW-DF2 relaxation of a slab in our DFT code (90 atoms): 31 s on 16 vCPUs (AMD EPYC).", "rev-vdW-DF2 single point on a slab in our DFT code, with a search for lower electronic states, 3 runs (90 to 104 atoms): 22 to 587 s each on 16 vCPUs (AMD EPYC, Intel Xeon).", "r²SCAN+rVV10 single point on a slab in our DFT code, with a search for lower electronic states, 2 runs (90 to 104 atoms): 125 to 209 s each on 16 vCPUs (AMD EPYC, Intel Xeon).", "optB88-vdW single point on a slab in our DFT code, with a search for lower electronic states, 2 runs (90 to 104 atoms): 48 to 123 s each on 16 vCPUs (AMD EPYC, Intel Xeon).", "RPBE single point on a slab in our DFT code, with a search for lower electronic states, 2 runs (90 to 104 atoms): 49 to 205 s each on 16 vCPUs (Intel Xeon).", "searches for saddles and their ends with a learned potential, and not DFT (104 atoms): 37 s on one shared H100.", "rev-vdW-DF2 force constants of an adsorbate by finite differences in our DFT code, 3 runs (104 atoms): 342 to 645 s each on 16 vCPUs (AMD EPYC)."]}